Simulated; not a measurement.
{"material": "amorphous SiO₂/largely crystalline HfO₂ with an oxide layer of 75% Eu and 25% U", "family": "dipole layers between amorphous silica and largely crystalline hafnia", "design": {"dopant": "Eu", "codopant": "U", "share": 25}, "added_cations_1e14_per_cm2": {"Eu": 5.44, "U": 1.81}, "method": "Learned potentials made this structure. NEP89 quenched the two films, and PET-MAD relaxed them, and then, with every mass set to 25 u, melted the middle of the stack at 5000 K, held it at 3200 K for 4.5 ps, cooled it to 1400 K in 9 ps and then to 100 K, and relaxed it. r²SCAN in VASP at 420 eV (PAW, Γ point, dipole correction) then relaxed it for up to 12 steps, towards 0.12 eV/Å. Atoms tagged 0 stayed where the potentials put them, and those tagged 2 moved as one body. A threshold shift is the vacuum step of a blank, which is the same stack with a layer of HfO₂, less this stack's. The learned potential is poor for open 4f shells, so it melted Y in place of Eu, and only the DFT relaxation tells the two apart. There Eu is trivalent, with its 4f electrons held in the core, so their levels are left out of the gap. Our DFT code has no PAW file of Eu, Gd or Yb with 4f in the core, so VASP calculated these cells. The undoped ones are our DFT code's.", "check_against_measurements": "This method missed its check: for six elements, differences between mean shifts were 0.32 V off, where 0.25 was allowed and predicting no change gives 0.44. That supports a large change's direction, and not its size. The other quantities are unchecked. No measured shift was compared for Eu. No measured shift was compared for U.", "limits": "There is no silicon channel, gate metal or fixed charge, and the layer was put at the interface by hand. The potentials have no explicit long-range electrostatics. PET-MAD's energies favour large dipoles more than r²SCAN's do, so it probably exaggerates differences between layers. The slab's free faces can set its gap. The melt's height is fixed by an assumed volume for each oxide, which the added thickness mostly repeats.", "note": "This is one small glass. Its step scatters from glass to glass by 0.6 to 1.2 V, depending on the layer, so only the mean of many is a prediction. A state's shares are of its weight inside VASP's PAW spheres, and another division would give other shares.", "zero_of_the_shifts": "The blank only adds HfO₂ to HfO₂, which should shift nothing, yet its vacuum step lies 0.26 ± 0.05 V from that of the stack with no layer, for an unknown cause. So the zero of these shifts is unsure by about that much, and those from the blank were mostly more negative than the measured ones.", "threshold_shift_of_all_cells_V": {"mean": -0.337, "standard_error": 0.071, "cells": 123, "mean_from_the_stack_with_no_layer": -0.099}, "r2SCAN": {"vacuum_step_hafnia_less_silica_eV": -1.494, "slab_gap_eV": 1.664, "highest_filled_state_shares": {"O": 0.89, "Si": 0.0, "Hf": 0.08, "Eu": 0.03, "U": 0.0}, "lowest_empty_state_shares": {"O": 0.01, "Si": 0.0, "Hf": 0.0, "Eu": 0.0, "U": 0.99}, "threshold_shift_V": 0.198, "largest_force_left_eV_per_angstrom": 0.085, "dopants": {"Eu": {"effective_coordination_number": 4.95, "oxygen_bond_angstrom": 2.296, "share_of_its_oxygens_on_Si": 0.44, "share_of_its_oxygens_on_Hf": 0.56}, "U": {"effective_coordination_number": 4.98, "oxygen_bond_angstrom": 2.052, "share_of_its_oxygens_on_Si": 0.25, "share_of_its_oxygens_on_Hf": 0.67}}, "Si_O_Si_bridges": 41, "oxygens_on_one_Si": 14, "O_O_bonds": 0}, "structure_from_the_learned_potentials": {"cell_angstrom": [10.5, 10.5, 30.0], "elements": "O O Si O O O O Si O O O Si O O O Si O Si Si O O O O O O O Si O Si Si O O O Si O O Si O Si O Si O O O O Si O O Si O Si O O O O Si O O Si O O Si Si O O Si Si O Si Si O O O O Hf O O O O O O O O O Hf Hf O Hf Hf O O Hf O Hf O O O Hf O Hf Hf O O O O O O Hf Hf O O O Hf Hf O O Hf O Hf O O Hf O O O Hf O O O O Hf Hf O Hf O O O Hf O O O O Hf Hf O O Eu U Eu O U O Eu O O O O O Eu O O O O Eu Eu O O", "tags": "10001001100001100100101100100110101011111001100111110011100001001111001122121112221222121112211211212121222122111212121122221221111222112111212111111111111111111111111", "positions_angstrom": [[6.435, 8.993, 10.136], [10.329, 9.98, 5.656], [3.38, 1.358, 6.36], [6.757, 5.049, 8.553], [0.493, 9.576, 10.353], [6.169, 8.656, 5.856], [4.841, 9.188, 8.039], [4.244, 10.299, 14.132], [5.289, 6.223, 13.044], [3.032, 5.545, 5.431], [8.821, 7.913, 5.732], [7.364, 7.682, 6.4], [7.902, 3.769, 6.584], [8.478, 7.398, 10.398], [3.377, 1.845, 10.573], [0.332, 0.782, 6.475], [10.494, 8.426, 7.765], [4.342, 2.039, 9.289], [10.331, 9.633, 8.854], [9.469, 2.91, 8.581], [8.941, 4.796, 10.374], [4.723, 3.605, 9.181], [4.688, 6.198, 9.929], [5.512, 0.904, 9.45], [10.488, 4.592, 6.876], [1.016, 7.548, 5.466], [10.057, 3.753, 9.858], [3.54, 8.05, 6.094], [9.413, 3.357, 7.02], [7.58, 5.376, 17.298], [10.42, 6.363, 11.812], [0.295, 0.471, 8.078], [0.01, 2.844, 11.094], [10.304, 8.426, 6.134], [4.551, 8.788, 13.601], [1.853, 0.997, 6.039], [0.674, 9.985, 11.932], [6.575, 4.219, 16.761], [3.054, 1.245, 12.007], [3.101, 1.914, 20.008], [0.446, 2.399, 12.601], [9.912, 2.078, 6.152], [6.963, 6.157, 6.096], [6.237, 4.528, 11.153], [0.85, 4.613, 9.347], [3.625, 4.202, 6.198], [1.872, 6.428, 7.597], [5.46, 0.33, 15.118], [7.779, 8.469, 9.427], [3.967, 9.406, 10.486], [5.577, 4.899, 9.697], [10.43, 0.806, 12.564], [3.558, 1.579, 7.966], [3.666, 2.724, 5.508], [4.334, 0.949, 12.964], [5.144, 9.798, 9.509], [7.636, 1.988, 15.353], [4.324, 0.111, 5.892], [2.386, 6.914, 6.113], [5.187, 4.408, 6.565], [7.48, 7.823, 7.999], [0.859, 7.097, 12.911], [4.714, 9.126, 6.437], [2.556, 3.998, 7.421], [0.352, 8.69, 12.886], [8.934, 6.128, 11.27], [6.479, 5.185, 12.612], [2.114, 2.378, 12.718], [6.7, 4.818, 6.942], [1.29, 4.928, 7.833], [7.924, 5.984, 12.548], [8.749, 9.736, 9.195], [6.422, 5.705, 24.504], [1.171, 8.459, 22.744], [2.774, 3.162, 18.225], [1.163, 5.732, 22.552], [8.993, 5.47, 16.529], [2.386, 6.838, 12.567], [6.524, 9.443, 17.336], [4.675, 8.461, 22.732], [4.674, 0.486, 22.547], [6.422, 0.455, 24.5], [6.4, 7.002, 20.514], [2.919, 5.707, 24.498], [9.924, 9.579, 23.041], [8.17, 1.742, 24.137], [2.971, 1.249, 17.398], [8.17, 6.991, 24.134], [1.205, 1.005, 20.455], [3.476, 6.077, 15.732], [6.315, 1.697, 20.268], [4.671, 1.744, 24.131], [4.67, 3.21, 22.742], [4.49, 0.535, 20.478], [9.855, 4.755, 20.871], [9.921, 8.144, 24.569], [10.183, 1.384, 16.572], [8.308, 0.722, 20.381], [6.419, 8.146, 24.556], [4.5, 10.487, 16.964], [4.671, 6.996, 24.126], [8.442, 9.8, 18.92], [6.419, 2.896, 24.565], [1.444, 8.246, 17.582], [1.167, 3.207, 22.741], [9.918, 5.702, 24.504], [8.177, 8.456, 22.744], [10.375, 8.633, 19.243], [9.916, 4.326, 23.034], [9.918, 2.894, 24.562], [4.356, 7.05, 19.042], [4.64, 4.023, 18.86], [8.146, 5.747, 20.465], [2.918, 4.327, 23.034], [2.816, 10.028, 20.986], [2.925, 8.146, 24.555], [5.021, 7.271, 14.908], [9.925, 0.454, 24.513], [1.213, 5.314, 20.273], [4.644, 9.857, 18.894], [2.919, 2.895, 24.561], [2.924, 9.578, 23.03], [8.177, 0.48, 22.556], [4.672, 5.731, 22.548], [6.456, 4.465, 20.789], [1.17, 1.742, 24.133], [2.926, 0.454, 24.498], [2.252, 5.366, 18.467], [9.984, 9.686, 20.94], [4.271, 8.418, 16.512], [6.491, 3.01, 18.783], [6.421, 4.327, 23.036], [8.168, 3.203, 22.741], [1.168, 6.993, 24.133], [8.766, 7.307, 19.421], [6.457, 9.69, 20.803], [8.169, 5.73, 22.552], [2.994, 7.03, 17.512], [2.996, 4.713, 20.964], [8.018, 4.59, 18.718], [1.167, 0.484, 22.552], [0.948, 7.212, 20.083], [6.428, 9.579, 23.03], [4.729, 5.53, 20.298], [0.512, 6.476, 14.381], [9.615, 9.128, 16.283], [1.162, 10.33, 16.583], [5.935, 2.695, 15.203], [1.919, 4.482, 14.692], [0.788, 10.475, 18.822], [6.504, 8.413, 19.019], [1.577, 3.624, 16.578], [9.086, 7.3, 15.279], [4.183, 3.299, 15.073], [2.994, 10.341, 15.169], [5.679, 1.749, 17.351], [1.019, 3.176, 19.2], [6.928, 7.267, 15.099], [4.12, 7.538, 11.497], [0.149, 3.418, 13.785], [6.583, 3.997, 13.698], [2.237, 10.348, 12.108], [9.886, 1.779, 20.757], [10.032, 3.246, 17.501], [8.3, 0.314, 16.872], [6.803, 6.728, 17.702], [8.256, 1.956, 18.506]]}, "structure_after_r2SCAN": {"cell_angstrom": [10.5, 10.5, 30.0], "elements": "O O Si O O O O Si O O O Si O O O Si O Si Si O O O O O O O Si O Si Si O O O Si O O Si O Si O Si O O O O Si O O Si O Si O O O O Si O O Si O O Si Si O O Si Si O Si Si O O O O Hf O O O O O O O O O Hf Hf O Hf Hf O O Hf O Hf O O O Hf O Hf Hf O O O O O O Hf Hf O O O Hf Hf O O Hf O Hf O O Hf O O O Hf O O O O Hf Hf O Hf O O O Hf O O O O Hf Hf O O Eu U Eu O U O Eu O O O O O Eu O O O O Eu Eu O O", "tags": "10001001100001100100101100100110101011111001100111110011100001001111001122121112221222121112211211212121222122111212121122221221111222112111212111111111111111111111111", "positions_angstrom": [[6.401, 9.007, 10.133], [10.329, 9.98, 5.656], [3.38, 1.358, 6.36], [6.757, 5.049, 8.553], [0.521, 9.507, 10.335], [6.169, 8.656, 5.856], [4.841, 9.188, 8.039], [4.248, 10.19, 14.008], [5.18, 6.137, 12.937], [3.032, 5.545, 5.431], [8.821, 7.913, 5.732], [7.364, 7.682, 6.4], [7.902, 3.769, 6.584], [8.351, 7.33, 10.416], [3.36, 1.878, 10.572], [0.332, 0.782, 6.475], [10.494, 8.426, 7.765], [4.336, 2.051, 9.285], [10.331, 9.633, 8.854], [9.469, 2.91, 8.581], [8.928, 4.73, 10.414], [4.723, 3.605, 9.181], [4.678, 6.202, 9.817], [5.532, 0.942, 9.429], [10.488, 4.592, 6.876], [1.016, 7.548, 5.466], [10.062, 3.727, 9.858], [3.54, 8.05, 6.094], [9.413, 3.357, 7.02], [7.418, 5.151, 17.136], [10.359, 6.376, 11.779], [0.295, 0.471, 8.078], [0.032, 2.756, 11.039], [10.304, 8.426, 6.134], [4.513, 8.686, 13.471], [1.853, 0.997, 6.039], [0.671, 9.906, 11.914], [6.465, 3.948, 16.595], [3.033, 1.218, 11.98], [2.937, 1.643, 19.901], [0.365, 2.295, 12.559], [9.912, 2.078, 6.152], [6.963, 6.157, 6.096], [6.246, 4.536, 11.1], [0.84, 4.618, 9.35], [3.625, 4.202, 6.198], [1.872, 6.428, 7.597], [5.494, 0.107, 15.011], [7.746, 8.453, 9.438], [3.923, 9.524, 10.434], [5.57, 4.902, 9.659], [10.378, 0.704, 12.521], [3.558, 1.579, 7.966], [3.666, 2.724, 5.508], [4.344, 0.914, 12.906], [5.142, 9.846, 9.485], [7.617, 1.868, 15.112], [4.324, 0.111, 5.892], [2.386, 6.914, 6.113], [5.187, 4.408, 6.565], [7.48, 7.823, 7.999], [0.854, 7.014, 12.886], [4.714, 9.126, 6.437], [2.556, 3.998, 7.421], [0.39, 8.624, 12.893], [8.876, 6.081, 11.272], [6.415, 5.143, 12.583], [2.051, 2.312, 12.727], [6.7, 4.818, 6.942], [1.29, 4.928, 7.833], [7.886, 5.936, 12.588], [8.754, 9.7, 9.24], [6.317, 5.393, 24.292], [1.067, 8.147, 22.532], [2.672, 2.919, 18.114], [1.059, 5.42, 22.34], [8.826, 5.288, 16.365], [2.366, 6.754, 12.499], [6.376, 9.098, 17.172], [4.571, 8.149, 22.52], [4.57, 0.174, 22.335], [6.318, 0.143, 24.288], [6.27, 6.702, 20.382], [2.815, 5.395, 24.286], [9.82, 9.267, 22.829], [8.065, 1.43, 23.925], [2.933, 1.016, 17.328], [8.066, 6.679, 23.922], [1.082, 0.661, 20.281], [3.381, 5.872, 15.625], [6.189, 1.406, 20.09], [4.567, 1.432, 23.919], [4.566, 2.898, 22.53], [4.35, 0.292, 20.305], [9.714, 4.462, 20.681], [9.817, 7.832, 24.357], [10.069, 1.126, 16.397], [8.217, 0.445, 20.198], [6.315, 7.834, 24.344], [4.428, 10.279, 16.828], [4.567, 6.684, 23.914], [8.282, 9.536, 18.731], [6.315, 2.584, 24.353], [1.249, 7.933, 17.434], [1.063, 2.895, 22.529], [9.814, 5.39, 24.292], [8.073, 8.144, 22.532], [10.2, 8.344, 19.0], [9.812, 4.014, 22.822], [9.814, 2.582, 24.35], [4.212, 6.826, 18.928], [4.551, 3.738, 18.682], [8.027, 5.478, 20.278], [2.814, 4.015, 22.822], [2.72, 9.719, 20.78], [2.82, 7.834, 24.343], [4.822, 7.113, 14.792], [9.82, 0.142, 24.301], [1.075, 5.001, 20.098], [4.572, 9.611, 18.739], [2.814, 2.583, 24.349], [2.82, 9.267, 22.818], [8.072, 0.168, 22.344], [4.568, 5.419, 22.337], [6.359, 4.175, 20.585], [1.065, 1.431, 23.921], [2.821, 0.143, 24.286], [2.17, 5.121, 18.313], [9.876, 9.393, 20.725], [4.041, 8.246, 16.377], [6.415, 2.75, 18.656], [6.317, 4.016, 22.824], [8.063, 2.891, 22.529], [1.064, 6.681, 23.921], [8.532, 7.068, 19.197], [6.363, 9.398, 20.636], [8.064, 5.418, 22.34], [2.853, 6.797, 17.392], [2.888, 4.43, 20.762], [7.898, 4.35, 18.534], [1.062, 0.172, 22.34], [0.656, 6.864, 19.855], [6.324, 9.267, 22.818], [4.612, 5.257, 20.11], [0.509, 6.326, 14.314], [9.454, 8.865, 16.107], [1.061, 10.057, 16.371], [5.878, 2.491, 15.048], [1.928, 4.254, 14.545], [0.654, 10.18, 18.626], [6.371, 8.139, 18.889], [1.543, 3.345, 16.443], [8.91, 7.056, 15.006], [4.107, 3.06, 14.991], [3.0, 10.269, 15.028], [5.684, 1.475, 17.174], [0.897, 2.989, 19.039], [6.695, 6.978, 15.045], [4.055, 7.561, 11.372], [-0.0, 3.288, 13.737], [6.46, 3.92, 13.629], [2.222, 10.318, 12.098], [9.8, 1.476, 20.588], [9.919, 3.049, 17.288], [8.109, 0.081, 16.652], [6.541, 6.41, 17.608], [8.163, 1.71, 18.385]]}, "run_times": ["melt and quench of 2 cells with the learned potential PET-MAD, 64 runs (167 atoms): 3,577 to 6,317 s each on 4 vCPUs (AMD EPYC, Intel Xeon).", "r²SCAN relaxation in VASP, 128 runs (167 atoms): 1,064 to 16,756 s each on 16 vCPUs (AMD EPYC, Intel Xeon).", "HSE06 single point in VASP, 4 runs (167 atoms): 1,799 to 2,546 s each on 16 vCPUs (AMD EPYC)."]}